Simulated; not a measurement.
{"material": "amorphous C₄₅N₂₃Si₁₇H₁₅ at 3.127 g/cm³", "family": "covalent amorphous films", "design": {"base": "C", "second": "N", "second_percent": 23, "third": "Si", "third_percent": 17, "fourth": "H", "fourth_percent": 15, "packing": 104}, "nominal_atomic_percent": {"C": 45.0, "H": 15.0, "N": 23.0, "Si": 17.0}, "method": "One cell of this glass, which learned potentials quenched from the melt and DFT then relaxed. One cell's values scatter about the glass's. Springs hindered gas molecules from forming while it was hot, and where there is Si they also hinder any O from bonding to C or H. The density is an input. So fast a quench leaves far more dangling bonds than a real film has, and the composition may really crystallise or unmix. VASP then calculated the cells in r²SCAN+rVV10 at one k-point, without spin. A cell counts as relaxed if no force is over 0.15 eV/Å. A learned potential proposes how the ions follow a strain or a field, and directions in which it slides are pinned. That can leave one cell's modulus a fifth too high. The moduli are Voigt's averages, an upper bound. Neighbours are counted within 0.4 Å of the sum of their covalent radii but not across four-membered rings, and their means are over the atoms other than hydrogen. The mean bond length averages each kind of bond's median, and leaves out bonds to hydrogen. The formation energy is from the elements' crystals and molecules, whose runs had their own cutoff and k-meshes, with no correction. The electrons' responses are plain r²SCAN's. The spectrum is of independent electrons on a finer mesh, with the empty bands raised by HSE06's shift. The index is at 633 nm, from ε∞ in a finite field, with that spectrum's dispersion. A defect's absorption can pull a cell's index below √ε∞.", "check_against_measurements": {"summary": "Against measurements on deposited films, at their measured densities, this method's mean error, and its root-mean-square error in a change, were: Young's modulus 15% high and 31% (9 cases, and 4 with no value); index 31% high and 76% (10 cases, and 7 with no value); dielectric constant κ 4% low and 23% (13 cases, and 1 with no value). Over amorphous materials of all sorts, they were 1% high and 2% for 50 bond lengths, and 1% high and 13% for 53 coordination numbers. The index did no better than predicting no change. No formation energy or thermal conductivity was compared.", "properties": {"Young's modulus": {"bar": "missed, with an error in a change of 31%, against a bar of 22% and 143% for predicting no change", "least_change_taken_as_resolved": "37%"}, "dielectric constant κ": {"bar": "missed, with an error in a change of 23%, against a bar of 15% and 40% for predicting no change", "least_change_taken_as_resolved": "27%"}, "mean bond length": {"bar": "missed, with an error in a change of 2.7% among films, against a bar of 2% and 22% for predicting no change", "least_change_taken_as_resolved": "4%"}, "mean coordination number": {"bar": "missed, with an error in a change of 13% (15% among films), against a bar of 10% and 69% for predicting no change", "least_change_taken_as_resolved": "17%"}}, "failed": {"refractive index": "an error in a change of 76%, against a bar of 3.5% and 18% for predicting no change"}}, "caution": "Some of these results are doubtful; see the notes after them.", "atoms_in_the_cell": {"C": 50, "H": 17, "N": 25, "Si": 19}, "density_g_per_cm3": 3.127, "youngs_modulus_gpa": 404.735, "mean_coordination": 3.777, "mean_bond_length_angstrom": 1.648, "formation_energy_ev_per_atom": -0.073, "pressure_gpa": 13.163, "bulk_modulus_gpa": 268.578, "shear_modulus_gpa": 162.044, "hse06_gap_between_levels_at_gamma_ev": 1.613, "failures": ["It gave no response to a field. Its ε∞ was very uneven or far too large, as a level in the gap can make it, and is left out."], "structure_from_the_learned_potential": {"cubic_cell_side_angstrom": 9.273, "positions_angstrom": {"C": [[1.534, 0.116, 3.394], [0.386, 3.047, 5.08], [2.437, 7.042, 5.624], [0.512, 0.635, 2.28], [9.03, 0.138, 1.057], [7.218, 3.669, 4.642], [0.907, 0.271, 4.811], [2.401, 6.011, 3.444], [1.804, 3.364, 4.549], [2.369, 5.824, 4.766], [2.374, 2.328, 2.438], [2.404, 4.473, 5.416], [2.27, 3.613, 3.146], [4.779, 4.397, 4.354], [8.354, 3.889, 8.568], [0.015, 1.211, 9.206], [0.192, 2.544, 0.83], [8.745, 5.377, 5.4], [6.783, 2.218, 4.981], [6.864, 2.669, 3.569], [8.153, 3.024, 1.479], [1.394, 4.598, 6.647], [6.193, 4.702, 4.657], [3.88, 3.925, 5.498], [8.628, 7.584, 4.257], [7.553, 7.444, 6.405], [9.22, 1.613, 4.582], [0.432, 5.754, 6.398], [7.75, 2.053, 2.56], [8.48, 4.41, 2.038], [7.915, 1.253, 5.268], [0.234, 4.992, 1.087], [0.203, 8.261, 5.362], [0.951, 2.041, 2.022], [0.62, 3.223, 6.582], [8.611, 2.988, 7.369], [8.197, 0.673, 6.686], [2.646, 1.233, 3.489], [6.527, 6.002, 4.629], [2.655, 4.828, 2.644], [0.448, 3.888, 0.064], [2.611, 1.982, 4.882], [9.09, 1.689, 3.091], [1.922, 0.903, 5.665], [8.576, 4.103, 4.914], [8.437, 1.525, 7.854], [1.077, 7.172, 6.294], [7.834, 6.512, 5.099], [8.398, 8.596, 6.343], [7.342, 3.263, 0.291]], "H": [[7.069, 4.821, 7.376], [4.367, 4.301, 6.38], [6.57, 3.967, 0.572], [5.959, 2.973, 3.108], [7.879, 8.309, 3.971], [1.583, 9.059, 7.321], [2.529, 7.884, 4.935], [4.404, 5.332, 3.996], [1.33, 2.494, 6.921], [4.679, 3.661, 3.57], [0.003, 6.193, 2.949], [1.147, 5.104, 1.66], [7.537, 0.392, 4.716], [7.791, 3.17, 6.69], [1.041, 1.046, 8.87], [8.929, 4.321, 3.023], [7.567, 4.992, 2.172]], "N": [[3.287, 0.861, 0.277], [0.987, 7.643, 7.697], [3.152, 2.994, 7.989], [6.806, 8.281, 2.224], [2.739, 5.644, 9.0], [5.791, 2.758, 7.4], [5.543, 6.952, 4.293], [5.372, 5.942, 1.525], [3.822, 2.473, 5.479], [7.228, 7.442, 9.036], [7.63, 5.107, 8.185], [3.643, 7.098, 6.408], [4.053, 8.243, 2.487], [5.106, 1.363, 2.264], [6.267, 0.604, 0.082], [2.091, 7.817, 1.087], [6.221, 7.702, 6.788], [9.261, 7.209, 2.948], [4.78, 0.484, 7.262], [2.137, 0.602, 6.899], [5.117, 5.311, 8.119], [4.478, 3.542, 0.759], [9.26, 6.288, 0.42], [4.941, 0.155, 4.862], [4.518, 7.749, 8.953]], "Si": [[5.845, 8.645, 8.239], [8.234, 7.799, 1.261], [3.418, 1.265, 7.904], [4.715, 3.651, 8.3], [1.97, 4.167, 8.286], [5.008, 7.916, 5.618], [3.948, 6.505, 7.951], [6.688, 0.669, 1.746], [3.892, 5.028, 1.285], [6.757, 1.934, 8.511], [8.564, 6.613, 7.898], [1.474, 6.911, 9.148], [4.28, 0.439, 3.377], [3.581, 8.557, 0.839], [6.268, 6.002, 9.212], [1.845, 7.644, 2.767], [5.487, 7.302, 2.633], [3.856, 2.079, 1.349], [5.256, 1.59, 5.944]]}}, "structure_relaxed_by_dft": {"cubic_cell_side_angstrom": 9.273, "positions_angstrom": {"C": [[1.528, 0.125, 3.395], [0.4, 3.06, 5.09], [2.444, 7.066, 5.611], [0.485, 0.646, 2.281], [8.886, 0.195, 1.073], [7.22, 3.679, 4.652], [0.91, 0.282, 4.794], [2.369, 6.017, 3.446], [1.811, 3.363, 4.564], [2.391, 5.84, 4.765], [2.376, 2.328, 2.433], [2.42, 4.48, 5.418], [2.265, 3.609, 3.145], [4.785, 4.416, 4.339], [8.339, 3.872, 8.566], [9.265, 1.218, 9.187], [0.183, 2.536, 0.807], [8.76, 5.391, 5.403], [6.817, 2.219, 5.006], [6.872, 2.677, 3.587], [8.147, 3.029, 1.483], [1.414, 4.607, 6.636], [6.198, 4.715, 4.667], [3.893, 3.941, 5.487], [8.605, 7.584, 4.25], [7.613, 7.398, 6.498], [9.243, 1.661, 4.567], [0.455, 5.771, 6.409], [7.76, 2.081, 2.579], [8.512, 4.404, 2.041], [7.978, 1.269, 5.238], [0.241, 4.99, 1.068], [0.17, 8.295, 5.317], [0.95, 2.041, 2.011], [0.62, 3.225, 6.595], [8.601, 2.976, 7.371], [8.221, 0.675, 6.655], [2.649, 1.232, 3.482], [6.532, 6.017, 4.666], [2.631, 4.82, 2.647], [0.429, 3.882, 0.053], [2.619, 1.997, 4.87], [9.107, 1.718, 3.082], [1.916, 0.906, 5.657], [8.584, 4.128, 4.919], [8.369, 1.532, 7.881], [1.085, 7.195, 6.294], [7.835, 6.525, 5.133], [8.396, 8.619, 6.322], [7.317, 3.274, 0.306]], "H": [[7.06, 4.808, 7.35], [4.388, 4.328, 6.366], [6.556, 4.005, 0.59], [5.945, 2.914, 3.126], [7.842, 8.293, 3.937], [1.584, 9.037, 7.318], [2.557, 7.911, 4.923], [4.394, 5.349, 3.98], [1.323, 2.487, 6.943], [4.699, 3.683, 3.55], [9.23, 6.157, 2.959], [1.165, 5.118, 1.622], [7.58, 0.43, 4.662], [7.786, 3.16, 6.69], [1.003, 0.969, 8.848], [9.027, 4.287, 2.993], [7.61, 4.993, 2.236]], "N": [[3.299, 0.865, 0.275], [1.024, 7.666, 7.686], [3.142, 2.994, 7.982], [6.814, 8.244, 2.228], [2.731, 5.638, 9.013], [5.765, 2.739, 7.406], [5.558, 6.967, 4.316], [5.363, 5.929, 1.538], [3.84, 2.484, 5.465], [7.195, 7.385, 9.083], [7.619, 5.079, 8.166], [3.645, 7.091, 6.405], [4.055, 8.23, 2.49], [5.147, 1.343, 2.245], [6.222, 0.582, 0.087], [2.055, 7.84, 1.091], [6.238, 7.716, 6.827], [9.23, 7.176, 2.937], [4.774, 0.471, 7.252], [2.14, 0.599, 6.888], [5.106, 5.307, 8.142], [4.467, 3.537, 0.752], [9.265, 6.278, 0.389], [4.95, 0.164, 4.859], [4.457, 7.748, 8.955]], "Si": [[5.81, 8.627, 8.26], [8.222, 7.786, 1.25], [3.414, 1.27, 7.9], [4.703, 3.647, 8.298], [1.963, 4.166, 8.284], [5.035, 7.939, 5.642], [3.936, 6.498, 7.954], [6.826, 0.638, 1.716], [3.884, 5.02, 1.288], [6.724, 1.923, 8.529], [8.547, 6.554, 7.895], [1.48, 6.93, 9.132], [4.314, 0.438, 3.363], [3.565, 8.562, 0.853], [6.269, 5.946, 9.242], [1.795, 7.647, 2.766], [5.49, 7.291, 2.646], [3.885, 2.065, 1.363], [5.266, 1.586, 5.943]]}}, "notes_on_the_results": {"known_limit": "A later test found that the cells of amorphous C₄₅N₂₃Si₁₇H₁₅ at 3.127 g/cm³ (a packing of 104) have partly unmixed. On average, C is 69% of the atoms in a cell's richer half and 14% in the other, where a random mix would give about 53% and 37%. The means over the cells may therefore depend on their size, and needn't be a uniform film's. "}, "run_times": ["melt and quenches on learned NEPs in LAMMPS, and an anneal on PET-MAD-S 1.6, 6 runs (111 to 114 atoms): 3,300 to 4,762 s each on 4 vCPUs (AMD EPYC, Intel Xeon).", "r²SCAN+rVV10 relaxation in VASP, 6 runs (111 to 114 atoms): 258 to 484 s each on 16 vCPUs (AMD EPYC, Intel Xeon).", "r²SCAN response to a field in VASP, 3 runs (111 to 114 atoms): 377 to 1,140 s each on 16 vCPUs (AMD EPYC, Intel Xeon).", "r²SCAN+rVV10 force constants in VASP, 3 runs (111 to 114 atoms): 444 to 512 s each on 16 vCPUs (AMD EPYC).", "r²SCAN+rVV10 elastic constants in VASP, 6 runs (111 to 114 atoms): 519 to 764 s each on 16 vCPUs (AMD EPYC, Intel Xeon).", "HSE06 levels in VASP, 4 runs (111 to 114 atoms): 53 to 99 s each on 16 vCPUs (AMD EPYC, Intel Xeon).", "r²SCAN optical spectrum in VASP, 4 runs (111 to 114 atoms): 208 to 672 s each on 16 vCPUs (AMD EPYC, Intel Xeon).", "r²SCAN response to a field in VASP, with no result: 2,629 s on 16 vCPUs (AMD EPYC)."]}